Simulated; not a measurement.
{"formula": "K3AgPu2Se6", "space_group": "C2/m", "property": "orbital make-up of the electronic states", "method": {"name": "r²SCAN+rVV10, with Löwdin's projections of the states", "program": "our DFT code", "known_error": "In our tests on 61 crystals, our DFT code and VASP agreed within 0.05 eV on a centre and 1 point on a share nine times in ten, but another choice of orbitals often changes a share by 10 to 60% of itself, and typically moves a centre by 0.1 eV, or by 0.3 for an early metal's d and 0.7 for a metal's p."}, "notes": ["Our DFT code projects the states on free atoms' orbitals, made orthogonal by Löwdin's method, and our own script averages over energy, so counts and shares are approximate.", "A shell's centre is the mean energy of the middle 80% of its filled states, over all its element's atoms, and its marks are the means around their 10% and 90% points. Its count includes its share of the bonds, so a formally empty shell has one too.", "Energies are from the valence-band top, and states are counted down to −12 eV, or −17 for K 3p, Pu 6d and Se 4p. A shell may have gaps between its marks, so its centre is a mean and needn't be a level. Weight in a distant band can pull a mark far out, and the centre too.", "In reality the 5f states of Pu are much changed by spin–orbit coupling and by correlation, which are left out, so their figures are only a rough guide.", "The shares of the highest filled and the lowest empty state are means over any states that are degenerate with them. Those within 0.3 eV can differ, since a flatter band nearby can outweigh that state.", "The rest of the states lies in shells that aren't named, such as most elements' outer s, or in no orbital, as between the atoms. Most metals' empty p shells aren't projected on, so their neighbours' counts and shares take in part of that weight.", "The d shell of Pu is wide enough to take in part of the neighbours' states, so its weight in the filled states can be too high.", "These states are calculated without spin–orbit coupling, which would split Se 4p.", "The remaining notes are on the crystal's structure and ground state.", "A partly filled 5f shell has several states in r²SCAN, and a calculation can end in one that is up to 0.1 eV per atom above the lowest, with another gap and another ranking of the magnetic orders.", "r²SCAN puts the filled 5f levels of plutonium too high and the empty ones too low, so the real gap may be much wider than r²SCAN's.", "r²SCAN+rVV10 can choose the wrong magnetic order, or give one to a crystal that really has none."], "caution": "The crystal's structure or ground state is in some doubt; see the notes after the results.", "values": {"filled_shells": {"K 3p": {"electrons_per_atom": 6.0, "centre_eV": -13.43, "lower_mark_eV": -13.6, "upper_mark_eV": -13.2}, "Ag 4d": {"electrons_per_atom": 9.9, "centre_eV": -2.83, "lower_mark_eV": -3.4, "upper_mark_eV": -1.2}, "Pu 6d": {"electrons_per_atom": 2.4, "centre_eV": null, "lower_mark_eV": null, "upper_mark_eV": -1.3}, "Pu 5f": {"electrons_per_atom": 5.1, "centre_eV": -1.4, "lower_mark_eV": -2.1, "upper_mark_eV": -0.4}, "Se 4p": {"electrons_per_atom": 4.7, "centre_eV": -1.81, "lower_mark_eV": -3.2, "upper_mark_eV": -0.4}}, "shares_within_0.3_eV_of_the_valence_band_top_percent": {"Se 4p": 62, "Ag 4d": 16, "Pu 5f": 16, "Pu 6d": 3, "the rest": 3}, "shares_within_0.3_eV_of_the_conduction_band_bottom_percent": {"Pu 5f": 81, "Se 4p": 14, "Pu 6d": 2, "Ag 4d": 1, "the rest": 2}, "shares_of_the_highest_filled_state_percent": {"Se 4p": 55, "Pu 5f": 31, "Ag 4d": 11, "Pu 6d": 1, "the rest": 2}, "shares_of_the_lowest_empty_state_percent": {"Pu 5f": 92, "Se 4p": 6, "Pu 6d": 1, "the rest": 1}}, "structure": {"cell": {"a": 7.291, "b": 12.447, "c": 7.868, "beta": 107.22}, "sites": [["K", "2a", 0, 0, 0], ["K", "4g", 0, 0.3412, 0], ["Ag", "2d", 0, 0.5, 0.5], ["Pu", "4h", 0, 0.1679, 0.5], ["Se", "4i", 0.2241, 0, 0.7024], ["Se", "8j", 0.2436, 0.3265, 0.7095]], "relaxed_in": "r²SCAN+rVV10", "starting_structure": "a calculated one from the Alexandria database"}, "ground_state": {"method": "r²SCAN+rVV10", "program": "our DFT code", "energy_above_hull_meV_per_atom": 50, "magnetic_order": "antiferromagnetic"}, "notes_on_the_results": {"notes": ["Part of Pu 6d lies far down, among the s bands, which pull its lower mark down to −11.9 eV, and can pull its centre too, which comes out at −3.99 eV, so neither is given as a value.", "The highest energy at which K 3p holds most of the states is −13.30 eV, and the next band begins 0.75 eV above that.", "The remaining notes are on the crystal's structure and ground state.", "The ground state's moments on plutonium are the spins alone, without the orbital moments that spin–orbit coupling brings. The real moments on plutonium, and their order, may be quite different, or they may vanish.", "The ground state's band edges weren't searched for again with spin–orbit coupling, so its gap with that may be too wide."]}, "run_times": {"this_property": ["Our DFT code, r²SCAN+rVV10 single point with density of states (24 atoms, 60 k-points, 320-point k-mesh for the density of states, spin-polarised): 6.3 min on 16 vCPUs (Intel Xeon)."]}}